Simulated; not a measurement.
{"formula": "Mg3N2", "space_group": "Ia-3", "property": "Seebeck coefficient against doping and temperature", "of": {"carriers": "electrons"}, "method": {"name": "Boltzmann equation at a constant relaxation time, on r²SCAN's bands with spin–orbit coupling", "program": "The DFT code and BoltzTraP2 26.3.1"}, "notes": ["BoltzTraP2 interpolated the bands from 54 k-points that symmetry leaves distinct, and misses further points near the edges by about 3 meV.", "Each mass is that of one parabolic band with as many electrons and the same conductivity or Seebeck coefficient.", "While one sign of carrier conducts, the coefficient depends on how the relaxation time changes with energy, and not on its length. The second set of values has scattering in proportion to the density of states, which in doped crystals missed measurements by more, nearly always falling short, and sometimes had the wrong sign.", "The highest power factor is sought among the dopings of 10¹⁷ to 10²¹ per cm³ that give the coefficient the carriers' own sign, and leave the Fermi level within 0.5 eV of the gap.", "Doping only moves the Fermi level in the static crystal's bands, which is crude at 10²¹ per cm³. Phonon drag and polarons are left out, and whether the crystal can be so doped or so heated isn't calculated.", "The remaining notes are on the crystal's structure and ground state.", "The gap in r²SCAN is typically 20 to 30% too narrow, by our tests."], "caution": "Some of these results are doubtful; see the notes after them.", "values": {"net_doping_per_cm3": [1e+18, 1e+19, 1e+20, 1e+21], "seebeck_coefficient_microvolt_per_K": {"300 K": [-297, -124, -33, null], "600 K": [-388, -199, -65, null], "900 K": [-443, -250, -94, null]}, "seebeck_coefficient_with_scattering_by_density_of_states_microvolt_per_K": {"300 K": [-247, -86, -15, null], "600 K": [-335, -151, -31, null], "900 K": [-387, -196, -50, null]}, "conductivity_over_relaxation_time_1e18_per_ohm_m_s": {"300 K": [0.13, 1.2, 10, null], "600 K": [0.12, 1.2, 10, null], "900 K": [0.11, 1.1, 9.7, null]}, "fermi_level_above_the_conduction_band_bottom_eV": {"300 K": [-0.02, 0.07, 0.32, null], "600 K": [-0.1, 0.04, 0.31, null], "900 K": [-0.2, -0.01, 0.3, null]}, "conductivity_mass_in_electron_masses": {"300 K": [0.22, 0.23, 0.28, null], "600 K": [0.24, 0.24, 0.28, null], "900 K": [0.25, 0.25, 0.29, null]}, "seebeck_mass_in_electron_masses": {"300 K": [0.21, 0.22, 0.24, null], "600 K": [0.22, 0.22, 0.24, null], "900 K": [0.22, 0.23, 0.24, null]}, "highest_power_factor_over_relaxation_time_1e10_W_per_m_K2_s": {"300 K": 1.9, "600 K": 5.1, "900 K": 9.2}, "doping_at_that_power_factor_per_cm3": {"300 K": 9e+18, "600 K": 2e+19, "900 K": 5e+19}, "seebeck_coefficient_at_that_power_factor_microvolt_per_K": {"300 K": -133, "600 K": -137, "900 K": -135}, "gap_of_these_bands_eV": 2.21}, "structure": {"cell": {"a": 9.932}, "sites": [["Mg", "48e", 0.0978, 0.139, 0.6323], ["N", "8a", 0, 0, 0], ["N", "24d", 0.2808, 0, 0.25]], "relaxed_in": "r²SCAN", "starting_structure": "a calculated one from the Materials Project"}, "ground_state": {"method": "r²SCAN", "program": "dft", "energy_above_hull_meV_per_atom": 0, "magnetic_order": "none"}, "notes_on_the_results": {"notes": ["The bands have a gap of 2.21 eV, against a gap of 2.22 eV without spin–orbit coupling.", "Within 0.3 eV of their bottom, the conduction bands have minima at Γ (one valley).", "A null Seebeck coefficient at one doping is where the Fermi level would lie over 0.5 eV beyond the gap, which wasn't calculated."], "on_the_method": {"known_error": "In our only tests with gaps over 1 eV in r²SCAN, on three oxides and TiCoSb, whose gaps reach 2.2 eV, it fell short of all 14 measured coefficients, typically by a third."}}, "run_times": {"this_property": ["r²SCAN+SOC single point with band energies, 3 runs (40 atoms, 3×3×3 k-mesh): from 19 s (bands at 11 k-points) to 56 s (bands at 52 k-points) on 16 vCPUs (AMD EPYC), summing to 97 s.", "BoltzTraP2, band interpolation and Boltzmann transport (40 atoms, 28 bands, 54 irreducible k-points): 5 s on 4 vCPUs (AMD EPYC).", "BoltzTraP2, band interpolation and search for valleys (40 atoms, 28 bands, 54 irreducible k-points): 3 s on 4 vCPUs (AMD EPYC).", "Together these used 26 vCPU-minutes."]}}